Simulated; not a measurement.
{"material": "amorphous Al₇₅Hf₁₀Zr₁₀Si₅ oxide", "nominal_atomic_percent": {"Al": 28.57, "Hf": 3.81, "O": 61.9, "Si": 1.9, "Zr": 3.81}, "how_its_cells_were_made": "The learned potential PET-MAD-S 1.6 cooled 6 melts of about 98 atoms (starting temperature 3200 to 3500 K) at 70 to 76 K/ps, with its pressure corrected to DFT's, to 45% of their starting temperature, and then to 300 K in a few ps. VASP, in r²SCAN+rVV10 without spin, then relaxed each glass's atoms and volume at 0 K. Springs kept the hot anions from pairing. So fast a quench leaves more disorder than a real glass has, and the composition may really crystallise or unmix.", "cell": "Number 4 of 6. One cell's values scatter about the glass's.", "atoms_in_the_cell": {"Al": 28, "Hf": 4, "O": 62, "Si": 2, "Zr": 4}, "structure": {"method": "A learned potential's quench, last relaxed in r²SCAN+rVV10 by our DFT code.", "cubic_cell_side_angstrom": 10.474, "positions_angstrom": {"Al": [[2.05, 8.62, 4.82], [5.36, 8.35, 8.83], [4.8, 9.38, 3.65], [5.9, 0.31, 10.01], [4.31, 1.93, 6.72], [8.04, 9.39, 1.78], [0.51, 5.7, 6.73], [7.89, 2.4, 5.6], [6.23, 1.38, 2.05], [6.46, 0.57, 7.32], [2.91, 6.58, 7.59], [1.61, 10.15, 2.68], [0.01, 7.64, 1.5], [0.21, 5.24, 3.62], [0.5, 8.94, 7.61], [8.35, 6.27, 5.31], [3.07, 5.51, 5.07], [6.63, 5.8, 10.37], [2.22, 9.31, 0.2], [10.34, 1.61, 7.06], [4.17, 4.18, 2.52], [9.25, 7.4, 9.73], [6.82, 7.07, 3.14], [5.11, 3.07, 9.19], [4.46, 7.17, 1.17], [7.86, 8.71, 7.3], [5.47, 3.18, 4.61], [3.39, 1.84, 0.9]], "Hf": [[3.16, 10.02, 7.87], [7.68, 4.2, 2.7], [2.05, 2.57, 4.38], [9.67, 1.77, 2.58]], "O": [[7.6, 10.2, 6.32], [5.58, 7.21, 10.22], [8.74, 2.48, 7.13], [0.93, 9.08, 1.45], [6.31, 7.66, 7.32], [10.12, 5.71, 5.23], [2.8, 5.51, 9.04], [0.38, 6.96, 10.3], [7.65, 8.62, 3.32], [3.8, 8.02, 8.08], [9.24, 10.32, 2.6], [8.7, 7.97, 5.83], [0.11, 1.68, 0.83], [2.78, 1.53, 7.62], [4.8, 0.21, 6.91], [5.15, 1.59, 0.66], [2.18, 5.0, 6.63], [8.14, 6.1, 9.55], [1.78, 4.49, 4.05], [6.11, 1.63, 8.76], [0.49, 2.11, 8.7], [7.25, 3.71, 4.57], [9.73, 3.82, 3.0], [8.85, 8.08, 0.89], [4.41, 4.66, 4.22], [4.9, 8.61, 5.21], [4.32, 3.46, 7.62], [0.63, 6.2, 2.22], [5.24, 7.92, 2.56], [10.38, 4.68, 8.0], [8.92, 1.39, 4.61], [5.62, 0.4, 3.33], [1.06, 1.22, 3.36], [3.45, 2.87, 9.91], [7.81, 2.26, 2.01], [8.36, 6.02, 3.48], [5.67, 3.18, 2.74], [9.31, 8.44, 8.36], [6.48, 6.61, 4.87], [7.95, 5.31, 6.74], [2.94, 7.72, 0.53], [6.93, 10.39, 0.93], [1.13, 7.21, 7.41], [3.04, 2.85, 2.3], [6.64, 5.74, 1.7], [2.03, 9.33, 6.42], [8.99, 3.39, 10.09], [6.18, 2.13, 6.07], [0.5, 9.15, 4.11], [1.13, 3.92, 10.32], [1.51, 9.54, 9.05], [10.2, 10.35, 6.74], [3.8, 5.51, 1.45], [0.98, 2.52, 6.03], [6.27, 4.3, 9.58], [4.25, 6.26, 6.33], [3.01, 9.57, 3.62], [2.64, 0.29, 1.16], [4.41, 9.81, 9.65], [6.73, 9.63, 8.69], [3.9, 2.28, 5.04], [2.32, 6.97, 4.62]], "Si": [[5.45, 7.3, 5.94], [10.44, 2.75, 10.13]], "Zr": [[2.18, 3.48, 8.27], [8.42, 4.3, 8.31], [9.08, 9.72, 4.71], [1.94, 5.73, 0.34]]}}, "density": {"method": "The volume that VASP's r²SCAN+rVV10 gave after the learned potential's quench.", "known_error": "It was 4% from the measured density (root mean square) in 45 oxide glasses and dense films.", "g_per_cm3": 4.17}, "thermal_conductivity": {"method": "Calculated by the harmonic theory of Allen and Feldman, in r²SCAN+rVV10 without spin, by our plane-wave PAW DFT code. That relaxed the cell's atoms again at its volume, to 0.003 eV/Å, and found its force constants by perturbation theory, at 500 eV and Γ. They were interpolated to 4×4×4 wavevectors, with the long-ranged forces of the Born charges. A mode's diffusivity sums its couplings to the others by the heat flux, and we gave that sum's delta function a Gaussian's standard deviation of 1.4 meV, which is four spacings of the lower half of the modes. The modes have Bose–Einstein statistics, and the structure is frozen at every temperature. Anharmonicity, the long free paths of sound waves, any electrons' heat and a film's interfaces are left out.", "known_error": "It usually reads low, and it failed its check on films. For about 55 bulk oxide glasses at room temperature, it gave a median 0.8 of the measured value, and 0.65 to 1.1 for eight in ten. About a quarter of those were measured as diffusivities, which we multiplied by our own heat capacities. For 19 oxide and nitride films the median was 0.8 too, but that range was 0.5 to 1.6, and it predicted the changes between one laboratory's films no better than assuming none. In–Zn and In–Ga–Zn oxides read 0.45 to 0.75, and no oxide of Hf or Zr could be checked. Other temperatures are nearly unchecked, and the cold values can be much lower still, as Si₃N₄'s was at 100 K.", "at_300_k_w_per_m_k": 1.06, "along_x_y_and_z_at_300_k_w_per_m_k": [1.09, 1.04, 1.04], "by_temperature_w_per_m_k": {"100 K": 0.417, "150 K": 0.647, "200 K": 0.825, "250 K": 0.958, "300 K": 1.06, "400 K": 1.19, "500 K": 1.26, "600 K": 1.31}}, "dielectric_response": {"method": "Perturbation theory in r²SCAN+rVV10 by our DFT code, on a shifted 2×2×2 mesh, with the ions' part from the harmonic modes at Γ. One soft mode can dominate that part in a cell.", "known_error": "These weren't themselves checked against measurements. In 356 oxide cells both constants were a median 2% above those of a method in VASP, whose static constant erred by about 25% against measured oxides. That one was 1.6 to 1.8 times too high for five of nine films with much La or Zr, and only 0.4 to 0.6 of the four highest measured constants, those of Nb₂O₅, SrTa₂O₆, LaLuO₃ and a bismuth borate.", "electronic_dielectric_constant": 3.13, "static_dielectric_constant": 10.2, "mean_born_charges_e": {"Al": 2.84, "Hf": 4.47, "O": -1.98, "Si": 3.33, "Zr": 4.68}}, "run_times": ["r²SCAN+rVV10 relaxation, perturbation theory with a field and Allen–Feldman sums in our DFT code (100 atoms): 443 s on 16 vCPUs (AMD EPYC)."]}